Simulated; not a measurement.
{"formula": "Si3N4", "space_group": "P31c", "property": "vacancy", "of": {"defect": "Si vacancy", "site": ["Si", "6c", 0.082, 0.5125, 0], "charge": 0}, "method": {"name": "r²SCAN supercell, relaxed in a fixed cell", "program": "dft", "known_error": "In 25 pure metals the vacancy's energy was 0.3 eV from the measured one on average and up to 1.1 eV off, and five vacancies other than O's in compounds with a gap were 0.2 to 1.1 eV too low; no alloy or metallic compound was checked, and of magnetic compounds only two oxides, whose O vacancies were 0.3 and 0.9 eV too high."}, "notes": ["It is in a supercell of 84 atoms that repeats every 9.6 Å.", "In the compound the chemical potential of Si is at most its element's, and wherever it is lower, the vacancy costs less by as much.", "Only the neutral defect was calculated, though in a crystal with a gap a charged one may cost less.", "An element's sites are numbered in the order in which the structure lists them.", "The remaining notes are on the crystal's structure and ground state.", "The gap in r²SCAN is typically 20 to 30% too narrow, by our tests."], "caution": "Some of these results are doubtful; see the notes after them.", "values": {"formation_energy_with_its_atom_put_in_its_element_eV": 10.75, "the_same_with_no_atom_moved_eV": 12.86, "element_as": "Si (space group Fd-3m)", "change_of_net_moment_muB": 2.0}, "structure": {"cell": {"a": 7.752, "c": 5.62}, "sites": [["Si", "6c", 0.082, 0.5125, 0], ["Si", "6c", 0.0863, 0.8329, 0.2921], ["N", "2a", 0, 0, 0.2927], ["N", "2b", "1/3", "2/3", 0.9444], ["N", "6c", 0.0034, 0.6852, 0.0386], ["N", "6c", 0.0455, 0.3902, 0.2727]], "relaxed_in": "r²SCAN", "starting_structure": "a calculated one from the Materials Project"}, "ground_state": {"method": "r²SCAN", "program": "dft", "energy_above_hull_meV_per_atom": 0, "magnetic_order": "none"}, "notes_on_the_results": {"notes": ["Of the sites that DFT relaxed, the cheapest is Si1.", "Relaxing moves the nearest atoms: 4 N by 0.07 to 0.90 Å outwards. The distances that shorten by 0.4 Å or more, to under 3.6 Å, are 1 N–Si from 2.88 to 1.76 Å, 1 N–N from 2.69 to 1.52 Å, 1 Si–Si from 2.91 to 2.44 Å, 1 Si–Si from 3.72 to 2.94 Å, 1 N–Si from 3.41 to 2.66 Å, 1 N–Si from 3.70 to 2.77 Å and 5 more, which may include new bonds. One further Si atom moves by 0.8 Å.", "The crystal's gap in r²SCAN is 5.34 eV, and the vacancy leaves 1.0 empty states in it, about 0.8 eV above the valence band, and 1.0 empty states in it, about 1.2 eV above the valence band, and 2.0 empty states in it, about 4.8 eV above the valence band.", "Many real oxides, nitrides and halides trap a hole on one or two anions beside a cation's vacancy, and a functional without exact exchange tends to spread it. So such a vacancy's empty levels may lie much deeper in the gap, and nothing here shows that it is a shallow acceptor.", "A learned potential (PET-OMat) gave DFT its first guesses. It also pushed the atoms around this vacancy to look for other minima, and the lowest that it reached in that way led DFT to a higher form. From the undistorted crystal, DFT reached the same energy. 12 further starting structures for DFT had a new bond or two between the vacancy's anions. Those gave no clearly lower form. Also relaxed: Si2 from a pushed guess, 0.73 eV higher (its largest move is N's 1.93 Å, its shortest new contact is N–N at 1.50 Å and its highest filled level lies about 0.4 eV above the valence band); Si2 from its first guess, 1.08 eV higher (its largest move is N's 0.28 Å); Si1 from a starting structure with bonded anions, 1.38 eV higher (its largest move is N's 1.28 Å, its shortest new contact is N–N at 1.27 Å and its highest filled level lies about 0.8 eV above the valence band); Si1 from a pushed guess, 1.61 eV higher; Si1 from a starting structure with bonded anions, 1.75 eV higher."]}, "run_times": {"this_property": ["The learned potential PET-OMat, relaxations of a supercell with a vacancy (83 atoms, 2 defect positions): 78 s on 16 vCPUs (Intel Xeon).", "r²SCAN relaxation in a fixed cell, 31 runs (2×2×2 k-mesh): from 27 s (83 atoms, 6 steps) to 96 s (83 atoms, spin-polarised, 8 steps) on 16 vCPUs (AMD EPYC), summing to 26 min.", "r²SCAN single point, 63 runs (83 atoms): from 18 s (2×2×2 k-mesh) to 53 s (3×3×3 k-mesh, spin-polarised) on 16 vCPUs (AMD EPYC), summing to 33 min.", "r²SCAN single point, 2 runs (28 atoms): 18 s (24 k-points) and 21 s (81 k-points) on 4 vCPUs (AMD EPYC).", "Together these used 16 vCPU-hours.", "Its runs, timed or not, include those on the perfect crystal, but not any shared ones behind its element's energy."]}}